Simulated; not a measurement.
{"formula": "Fe2Rh5Ir", "space_group": "I4/mmm", "property": "electric field gradients and quadrupole couplings", "method": {"name": "r²SCAN", "program": "dft", "known_error": "These runs use the DFT code's usual PAW data, as the ground state did."}, "notes": ["The gradients are for atoms at rest. Vzz is the tensor's principal value of largest size. A coupling is the size of eQVzz/h, for the isotope's tabulated quadrupole moment Q (Stone, IAEA, INDC(NDS)-0833, 2021). A site's number counts its element's sites in the structure's order.", "Spin–orbit coupling is left out, which can move the gradients at and beside Ir. In our tests it moved some heavy elements' by next to nothing, and Bi's in Bi₂Se₃ by over half.", "The remaining notes are on the crystal's structure and ground state.", "r²SCAN puts the magnetic metals Cr, Fe and Co too low in energy beside many of their compounds, so one that has been made can seem unstable, most of all where that element is among its competing phases.", "r²SCAN can give a metal moments that are too large, or that the real one lacks, and can choose the wrong order."], "caution": "Some of these results are doubtful; see the notes after them.", "structure": {"cell": {"a": 5.343, "c": 7.571}, "sites": [["Fe", "4c", 0, 0.5, 0], ["Rh", "2a", 0, 0, 0], ["Rh", "8f", 0.25, 0.25, 0.25], ["Ir", "2b", 0, 0, 0.5]], "relaxed_in": "r²SCAN", "starting_structure": "a calculated one from the Alexandria database"}, "values": {"sites": {"Fe": {"Vzz_1e21_V_per_m2": -1.49, "asymmetry": 0.62}, "Rh1": {"Vzz_1e21_V_per_m2": 0.96, "asymmetry": 0.92}, "Rh2": {"Vzz_1e21_V_per_m2": -1.55, "asymmetry": 0.35}, "Ir": {"Vzz_1e21_V_per_m2": -2.34, "asymmetry": 0.64, "Vzz_axis": "along c", "isotope": "191Ir", "quadrupole_coupling_size_MHz": 46.2, "highest_NQR_line_MHz": 24.6}}}, "ground_state": {"method": "r²SCAN", "program": "dft", "energy_above_hull_meV_per_atom": 32, "magnetic_order": "antiferromagnetic"}, "notes_on_the_results": {"notes": ["At Ir, a coarser mesh of k-points changes the gradient by 7%.", "By Löwdin's projections in the DFT code, Ir's d orbitals hold 7.97 electrons, and dxy + dx²−y² − (dxz + dyz)/2 − dz² is +0.07, with z along the axis of Vzz. These counts move charge from anions to cations, so they compare only between sites with like neighbours, and to about 0.03 electron. A positive imbalance makes Vzz more positive, but uneven p orbitals, which aren't counted, often outweigh it.", "The gradient at Ir is less sure than the known error says.", "At Fe, Rh1 and Rh2, a coarser mesh of k-points may change the gradient by up to a quarter, or by 0.04 × 10²¹ V/m² where it is small.", "The gradients are those of the magnetic state, whose order, uneven filling of the orbitals or slight distortion can give a site a gradient or an asymmetry that the structure's symmetry forbids. Where it makes a site's atoms differ, the largest is given. Vzz runs from −1.49 to −0.35 at Fe. An NQR line leaves out the hyperfine field of that order, which would split it.", "Where the asymmetry is near 1, Vzz's sign and axis say little.", "The remaining notes are on the crystal's structure and ground state.", "In its magnetic order, a distortion shifts atoms by up to 0.01 Å, which is averaged out in the structure that is given."]}, "run_times": {"this_property": ["r²SCAN single point with electric field gradients (32 atoms, 240 k-points, spin-polarised): 9.2 min on 16 vCPUs (Intel Xeon).", "r²SCAN single point with electric field gradients on a coarser k-mesh as a check (32 atoms, 120 k-points, spin-polarised): 92 s on 16 vCPUs (Intel Xeon).", "r²SCAN single point (32 atoms, 256 k-points, spin-polarised): 2.6 min on 16 vCPUs (AMD EPYC).", "Together these used 3.6 vCPU-hours."]}}